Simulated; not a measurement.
{"formula": "C8H8F6N2O4S2", "space_group": "Cc", "property": "relaxed structure and formation energy", "method": {"name": "r²SCAN+rVV10", "program": "dft", "known_error": "On molecular and organic crystals with hydrogen in our tests, none with a Hubbard U, it put 14 formation energies 0.1 eV per atom below their measured enthalpies, and made volumes 5% too small, on average. Its competing phases and elements may have used any of our builds. Put on one zero, their energies agreed within 0.13 meV per atom in nine of ten, but about one magnetic run in fifty ended in another state."}, "notes": ["The hull is built from a list of measured and predicted phases of these elements, in the same method. Most of those were relaxed by a learned potential and then loosely by DFT, which in a few left the potential's cell as it was.", "The formation energy leaves out zero-point energy, which matters with so much hydrogen.", "The cohesive energy is relative to free atoms, and not to free molecules.", "An organic compound can lie far above the hull and still keep, since its bonds change only over high barriers.", "The groups are judged by their atoms' distances, and leave out bonds to metals.", "A label such as C1 counts that element's sites, in the structure's order.", "The formation energy is relative to graphite, H₂ molecules, O₂ molecules, N₂ molecules, orthorhombic S₈ and F₂ molecules.", "Our list of phases has no other structure of this formula, so none was compared.", "In a crystal of molecules, the gap in r²SCAN+rVV10 was typically 35 to 45% narrower than by G₀W₀ in our tests."], "values": {"formation_energy_eV_per_atom": -0.697, "energy_above_hull_meV_per_atom": 326, "cohesive_energy_eV_per_atom": 4.46, "band_gap_eV": 4.8, "gap_is_direct": true, "least_direct_gap_eV": 4.8, "density_g_per_cm3": 1.93, "volume_Å3_per_atom": 10.73, "magnetic_order": "none", "covalent_groups_of_non_metals_per_formula_unit": {"C8H8F6N2O4S2": 1}, "dimensions_of_bonding": 0, "is_polar": true, "nearest_neighbours_Å": {"C–H": 1.07, "C–F": 1.33, "C–N": 1.33, "C–C": 1.36, "O–S": 1.44}, "neighbours": {"C1": "1 H at 1.08 Å and 2 N at 1.33 Å (N–C–N 108°)", "C2 and C4": "1 H at 1.07 to 1.08 Å, 1 C at 1.36 Å and 1 N at 1.37 Å (C–C–N 107°)", "C3": "2 H at 1.09 Å (108° apart), 1 N at 1.48 Å and 1 C at 1.49 Å (N–C–C 114°)", "C5": "1 C at 1.49 Å and 2 S at 1.68 Å", "C6 and C7": "3 F at 1.33 to 1.34 Å and 1 S at 1.86 to 1.87 Å", "C8": "3 H at 1.09 Å and 1 N at 1.46 Å", "H1, H2, H3, H4, H5, H6, H7 and H8": "1 C at 1.07 to 1.09 Å", "O1, O2, O3 and O4": "1 S at 1.44 to 1.45 Å", "N1 and N2": "3 C at 1.33 to 1.48 Å", "S1 and S2": "2 O at 1.44 to 1.45 Å (120 to 121° apart) and 2 C at 1.68 to 1.87 Å", "F1, F2, F3, F4, F5 and F6": "1 C at 1.33 to 1.34 Å"}, "lowest_mixture_of_other_formulas": [{"formula": "NH4(HF)3F", "space_group": "R3c", "share_of_atoms": 0.457, "formation_energy_eV_per_atom": -1.365, "structure_is_from": "the Materials Project"}, {"formula": "CO2", "space_group": "Pa-3", "share_of_atoms": 0.2, "formation_energy_eV_per_atom": -1.384, "structure_is_from": "the Materials Project"}, {"formula": "C", "share_of_atoms": 0.188}, {"formula": "S", "share_of_atoms": 0.067}, {"formula": "CF4", "space_group": "C2/c", "share_of_atoms": 0.059, "formation_energy_eV_per_atom": -2.036, "structure_is_from": "the Materials Project"}, {"formula": "N2", "space_group": "P4_2/mnm", "share_of_atoms": 0.029, "formation_energy_eV_per_atom": -0.047, "structure_is_from": "the Materials Project"}], "energy_above_that_mixture_meV_per_atom": 326}, "structure": {"cell": {"a": 14.478, "b": 10.241, "c": 9.815, "beta": 117.72}, "sites": [["C", "4a", 0, 0.0064, 0], ["C", "4a", 0.0626, 0.1532, 0.1848], ["C", "4a", 0.0887, 0.1957, 0.6416], ["C", "4a", 0.1058, 0.036, 0.2468], ["C", "4a", 0.2007, 0.2285, 0.7437], ["C", "4a", 0.2048, 0.4533, 0.917], ["C", "4a", 0.3591, 0.0678, 0.7289], ["C", "4a", 0.4349, 0.2688, 0.4195], ["H", "4a", 0.0395, 0.2421, 0.6841], ["H", "4a", 0.0629, 0.2297, 0.5243], ["H", "4a", 0.0744, 0.2486, 0.2358], ["H", "4a", 0.1623, 0.0099, 0.3617], ["H", "4a", 0.3681, 0.2415, 0.436], ["H", "4a", 0.4079, 0.3078, 0.3041], ["H", "4a", 0.4552, 0.4596, 0.8902], ["H", "4a", 0.4844, 0.1843, 0.4348], ["O", "4a", 0.1652, 0.2208, 0.9748], ["O", "4a", 0.2277, 0.2121, 0.5068], ["O", "4a", 0.3475, 0.2718, 0.0229], ["O", "4a", 0.3694, 0.3191, 0.7382], ["N", "4a", 0.0659, 0.0539, 0.6294], ["N", "4a", 0.4966, 0.3678, 0.5314], ["S", "4a", 0.2363, 0.2764, 0.9253], ["S", "4a", 0.2859, 0.2251, 0.6721], ["F", "4a", 0.1076, 0.4759, 0.8057], ["F", "4a", 0.2103, 0.4897, 0.0511], ["F", "4a", 0.2703, 0.4743, 0.3886], ["F", "4a", 0.2947, 0.0329, 0.2021], ["F", "4a", 0.4294, 0.0674, 0.8774], ["F", "4a", 0.409, 0.0523, 0.6443]], "relaxed_in": "r²SCAN+rVV10", "before_relaxation": {"source": "a measured one from the Crystallography Open Database", "space_group": "Cc", "cell": {"a": 14.813, "b": 10.59, "c": 10.069, "beta": 120.58}, "sites": [["C", "4a", 0, 0.0117, 0], ["C", "4a", 0.064, 0.1477, 0.1913], ["C", "4a", 0.0865, 0.189, 0.6363], ["C", "4a", 0.107, 0.0342, 0.2497], ["C", "4a", 0.1984, 0.2239, 0.7451], ["C", "4a", 0.203, 0.4456, 0.9073], ["C", "4a", 0.3563, 0.0727, 0.7408], ["C", "4a", 0.4337, 0.2686, 0.425], ["H", "4a", 0.0416, 0.2325, 0.6687], ["H", "4a", 0.066, 0.2197, 0.5318], ["H", "4a", 0.0774, 0.2242, 0.2475], ["H", "4a", 0.1562, 0.0158, 0.3547], ["H", "4a", 0.3758, 0.2454, 0.4407], ["H", "4a", 0.4055, 0.2998, 0.3195], ["H", "4a", 0.4613, 0.4757, 0.8998], ["H", "4a", 0.4777, 0.1943, 0.4413], ["O", "4a", 0.1607, 0.2244, 0.9647], ["O", "4a", 0.2282, 0.2143, 0.5178], ["O", "4a", 0.3441, 0.2709, 0.0297], ["O", "4a", 0.3682, 0.3137, 0.758], ["N", "4a", 0.0661, 0.0502, 0.6286], ["N", "4a", 0.497, 0.3677, 0.5349], ["S", "4a", 0.233, 0.2751, 0.9234], ["S", "4a", 0.2848, 0.2237, 0.6832], ["F", "4a", 0.1062, 0.4665, 0.7944], ["F", "4a", 0.2121, 0.4855, 0.0384], ["F", "4a", 0.2672, 0.4875, 0.379], ["F", "4a", 0.2905, 0.0245, 0.19], ["F", "4a", 0.4166, 0.0624, 0.8926], ["F", "4a", 0.4169, 0.0648, 0.6786]]}}, "measured": ["Measured at 90 K: a = 14.813 Å, b = 10.590 Å, c = 10.069 Å and β = 120.58° (Chem.Commun., 2013; COD 7109935). The relaxed volume is 5.3% smaller. In the measured cell, the relaxed fractional coordinates put the farthest atom 0.30 Å from its measured place."], "notes_on_the_results": {"notes": ["DFT reaches this structure both by itself and after a learned potential has taken the relaxation's first steps. No distortion of lower symmetry was looked for, except any that an order of spins or orbitals brings, so the crystal may be unstable against one.", "Its volume ends 5% smaller than in the measured structure from which it began. The calculation leaves out thermal and zero-point expansion.", "The strongest bonds, judged by their lengths, form separate C₈H₈O₄N₂S₂F₆ groups, and the shortest contact between those is H–O at 2.03 Å. Between atoms other than H it is F–F at 2.67 Å.", "No moments survive from a start with parallel spins.", "The band gap is direct, at a point near k = (0, 0.37, 0). The conduction bands are as low at Γ, to within 0.01 eV. Here k is in the reciprocal axes of the conventional cell."]}, "run_times": {"relaxation_and_ground_state": ["The learned potential PET-MAD, first guess at the structure, which DFT may not use (60 atoms): 44 s on 4 vCPUs (AMD EPYC).", "r²SCAN+rVV10 single point, 2 runs (60 atoms, 18 k-points, spin-polarised): 40 to 41 s each on 16 vCPUs (Intel Xeon).", "r²SCAN+rVV10 relaxation, 3 runs (60 atoms): from 46 s (12 k-points, 10 steps) to 90 s (60 k-points, 2 steps) on 16 vCPUs (Intel Xeon), summing to 3.2 min.", "r²SCAN+rVV10 single point with band energies, 3 runs (60 atoms, 18 k-points): from 19 s (bands at 8 k-points) to 52 s (bands at 22 k-points) on 16 vCPUs (Intel Xeon), summing to 2.0 min.", "Together these used 1.8 vCPU-hours."]}}